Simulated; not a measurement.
{"material": "anatase TiO₂ with 1 In for Ti and 1 F for O in 16 formula units, in the lowest arrangement found, stress-free", "wanted": "its permittivity, soft modes and gap, as a capacitor's dielectric", "series": ["anatase TiO₂ with 1 M for Ti and 1 F for O in 16 formula units, in the lowest arrangement found, stress-free: M changes", "anatase TiO₂ with n times 1 In for Ti and 1 F for O, in the lowest arrangement found, stress-free: the share changes", "anatase TiO₂ with 1 In for Ti in 16 formula units, made neutral, in the lowest arrangement found, stress-free: what makes it neutral changes"], "method": "Plane-wave PAW DFT in VASP 6.6.1 (a patched build, r10), at 0 K and without spin, in a neutral periodic cell, Ti₁₅InO₃₁F. It has a cutoff of 600 eV, mostly the GW potentials, a correction for Pulay stress, and 4 k-points, moved a quarter of a step off Γ. The learned potential PET-MAD relaxed all 9 distinct arrangements of the added and missing atoms. It then searched for distortions from 196 shaken starts, and PBEsol relaxed its lowest 2 minima and went on from the lowest. The arrangements had two searches, of which the second and longer favoured symmetric ones, and replaced the first only if PBEsol put it 3 meV per formula unit lower. Each functional relaxed the atoms and the lattice itself, and went on downhill wherever a vibration at Γ was unstable, alone or with a strain, whose stiffness was taken from the learned potential. So only distortions with this cell's period were tried. Force constants are by central differences: along all 141 directions in PBEsol, and along the soft and polar ones (20 in r²SCAN+rVV10 and 21 in the LDA) in the others, with PBEsol's between the rest. Optical permittivities and Born charges are by perturbation theory, which VASP doesn't have for meta-GGAs. So each permittivity that is labelled r²SCAN+rVV10 has that functional's structure and forces, but PBEsol's optical part and Born charges on that structure. For fields of 1 MV/cm, the atoms are relaxed at fixed strain under the field's forces on their zero-field Born charges, with the symmetry that the field leaves. Gaps are on a finer mesh through Γ. A hybrid's is for the r²SCAN+rVV10 structure, as PBEsol's gap there plus the hybrid's change from it on a coarse mesh. The dielectric-dependent hybrid is PBE0 with its share of exact exchange set to 1 over PBEsol's mean optical permittivity there.", "definitions": "Permittivities are relative and at fixed strain, for one domain with classical ions at 0 K, and have no part from moving walls, hopping defects or carriers. a, b and c are the conventional axes of the ideal anatase structure, as this cell deforms them. Where it shears them, values along a, b and c are along the three perpendicular directions that lie nearest to them. A mean is a third of the trace. A numerical range is for every force constant being 0.1 eV/Å² stiffer or softer, and a permittivity is given as over a value where a direction that carries a dipole is too flat to resolve. The permittivity between two fields is the change in electric displacement over the change in field, each applied to the relaxed cell. An axis's soft mode is the lowest transverse vibration that gives at least a tenth of the ions' permittivity along it, or else the one that gives most. Where several give about a tenth, a slight change in the forces can change which that is. A negative frequency is an imaginary one. A polar distortion is one that allows a polarisation which the ions on their ideal sites wouldn't, and may be only a dopant's off-centring. Shifts are from the nearest ideal sites, less the anions' mean shift. Their polarisation has no part from the electrons, and includes that of the atoms that move around a dopant or vacancy, which isn't ferroelectricity. Space groups hold within 0.012 Å, and coordinations are Hoppe's effective ones. A cell's framework is the bonds of the cations on Ti's sites, up to 1.3 times each one's mean length. The cell counts as its phase while it keeps most of the ideal framework's bonds, gains few others, and keeps roughly its shape, so it may be tilted, distorted, or rebuilt around a dopant.", "known_errors": ["Against measurements, where the first method is judged by marks that were set beforehand. In these checks alone, a cell with any polar distortion counts as having a 1/ε of 0, since none of the measured crystals is ferroelectric.", "1/ε of rutile, anatase, SnO₂ and GeO₂ at room temperature, in r²SCAN+rVV10, PBEsol and the LDA: 7 values are off by a mean 27%, 31% and 21%, or with signs −23%, −31% and −19% (mark 20%). That misses.", "1/ε of rutile, titanates and BaZrO₃ under 50 K, in r²SCAN+rVV10, PBEsol and the LDA: 6 values are off by a mean 32%, 49% and 31%, or with signs −27%, −49% and −2.7% (mark 20%). That misses.", "1/ε between undoped oxides or their axes, in r²SCAN+rVV10, PBEsol and the LDA: 20 changes are off by 23%, 24% and 26% of their mean size (mark 50%); the sign is right in 20, 20 and 20 of 20 (mark 80%). That passes. Scored again afterwards, with each polar cell's own permittivity: 20 changes are off by 24%, 26% and 26% of their mean size; the sign is right in 20, 19 and 20 of 20.", "1/ε with doping or alloying, in rutile, perovskites and MgO, where Al in rutile has only a sign, in r²SCAN+rVV10, PBEsol and the LDA: 7 changes are off by 132%, 122% and 136% of their mean size (mark 50%); the sign is right in 8, 5 and 7 of 10 (mark 80%). That misses. Scored again afterwards, with each polar cell's own permittivity: 7 changes are off by 62%, 72% and 63% of their mean size; the sign is right in 8, 6 and 7 of 10.", "SrTiO₃'s permittivity between ±1 MV/cm at room temperature, from a fit that is probably extrapolated, and which of two directions in rutile a field lowers more, in r²SCAN+rVV10, PBEsol and the LDA: 1 value is off by 39%, 54% and 17%, or with signs 39%, 54% and 17% (mark 30%); the sign is right in 1, 1 and 1 of 1 (mark 100%). That misses.", "Undoped oxides' soft modes at room temperature, in r²SCAN+rVV10, PBEsol and the LDA: 11 values are off by a mean 17%, 27% and 15%, or with signs −14%, −27% and −9% (mark 15%). That misses.", "Undoped oxides' lattice constants at room temperature, in r²SCAN+rVV10, PBEsol and the LDA: 12 values are off by a mean 0.2%, 0.3% and 1.2%, or with signs −0.2%, −0.3% and −1.2% (mark 0.5%). That passes.", "Undoped oxides' optical permittivity, which for the first method is PBEsol's on its structure, in r²SCAN+rVV10, PBEsol and the LDA: 7 values are off by a mean 15%, 16% and 15%, or with signs 15%, 16% and 15% (mark 10%). That misses.", "Undoped oxides' gaps, mostly optical ones, in HSE06, the dielectric-dependent hybrid, r²SCAN+rVV10, PBEsol and the LDA: 18 values are off by a mean 8%, 6%, 29%, 42% and 40%, or with signs −2.6%, 3.0%, −29%, −42% and −40% (mark 10%); 11 changes are off by 38%, 20%, 38%, 48% and 43% of their mean size (mark 50%); the sign is right in 10, 11, 10, 9 and 10 of 11 (mark 80%). That passes.", "A ferroelectric cell's permittivity is that of one frozen domain. So a dopant or strain that makes it more polar can lower it here, and yet raise it at room temperature, by bringing the Curie point nearer. No such permittivity has a check against measurements.", "A finer k-mesh moved a soft mode's force constant by up to 0.1 eV/Å² in rutile, anatase and SrTiO₃, which is about 3% of a permittivity of 100, and 30% of one of 1,000. Equivalent axes can differ by as much. Four cases were repeated whole on finer meshes, which moved their gaps by under 1%.", "In the first 63 repeats in Quantum ESPRESSO, with other potentials, PBEsol's 1/ε differed by a median 3%. Soft crystals differed more: KTaO₃'s permittivity was about 330 here and 2,500 there, and BaO's 109 and 75.", "A doped cell is one arrangement, and not an average over them. So the arrangement, and the cell's shape, can decide the sign of a change, and of a trend with the share.", "The learned potential slightly favours polar forms. Of the first 135 cells that were searched again from another seed, two ended lower, by 1 and 4 meV per formula unit. "], "doubts": ["Some of these results are doubtful; see the notes after them."], "static_permittivity_along_a_b_c": {"r²SCAN+rVV10": [50.3, 97.7, 25.6], "PBEsol": [54.5, 183, 27.1], "LDA": [45.6, 70.2, 25.3]}, "mean_static_permittivity": {"r²SCAN+rVV10": 57.8, "PBEsol": 88.2, "LDA": 47.0}, "optical_permittivity_along_a_b_c": {"PBEsol on the r²SCAN+rVV10 structure": [6.33, 6.59, 6.01], "PBEsol": [6.31, 6.58, 6.0], "LDA": [6.35, 6.61, 6.01]}, "along b (the most polarisable axis in PBEsol)": {"static_permittivity's_numerical_range": {"r²SCAN+rVV10": [89.7, 110], "PBEsol": [141, 325], "LDA": [67.5, 73.6]}, "permittivity_between_fields_of_±1_MV_per_cm": {"r²SCAN+rVV10": 72.4, "PBEsol": 80.4, "LDA": 63.0}, "polarisation_gained_in_each_field_uC_per_cm2": {"r²SCAN+rVV10": [6.33, 6.33], "PBEsol": [7.03, 7.03], "LDA": [5.49, 5.49]}, "energy_stored_in_each_field_J_per_cm3": {"r²SCAN+rVV10": [2.86, 2.86], "PBEsol": [3.02, 3.02], "LDA": [2.61, 2.61]}}, "soft_mode_along_a_b_c_per_cm": {"r²SCAN+rVV10": [247, 48, 294], "PBEsol": [236, 33, 283], "LDA": [248, 91, 299]}, "its_share_of_the_ions'_permittivity": {"r²SCAN+rVV10": [0.61, 0.29, 0.11], "PBEsol": [0.62, 0.63, 0.16], "LDA": [0.56, 0.11, 0.11]}, "the_cell's_lowest_and_highest_optical_vibration_per_cm": {"PBEsol": [33, 827]}, "gap_eV": {"r²SCAN+rVV10": 2.57, "PBEsol": 2.18, "LDA": 2.15, "HSE06": 3.71, "dielectric-dependent hybrid": 3.6}, "dielectric-dependent_hybrid's_share_of_exact_exchange": 0.158, "space_group": {"r²SCAN+rVV10": "Pmm2, whose arrangement is itself polar", "PBEsol": "Pmm2, whose arrangement is itself polar", "LDA": "Pmm2, whose arrangement is itself polar"}, "a_b_c_A": {"r²SCAN+rVV10": [3.786, 3.787, 9.692], "PBEsol": [3.78, 3.781, 9.733], "LDA": [3.753, 3.753, 9.633]}, "angles_deg": {"r²SCAN+rVV10": [90.0, 90.0, 90.0], "PBEsol": [90.0, 90.0, 90.0], "LDA": [90.0, 90.0, 90.0]}, "volume_per_formula_unit_A3": {"r²SCAN+rVV10": 34.74, "PBEsol": 34.78, "LDA": 33.91}, "mean_polar_shift_of_Ti_along_a_b_c_A": {"r²SCAN+rVV10": [0.0, 0.0, 0.017], "PBEsol": [0.0, 0.0, 0.019], "LDA": [0.0, 0.0, 0.017]}, "polarisation_of_the_ions'_shifts_by_formal_charges_uC_per_cm2": {"r²SCAN+rVV10": 1.8, "PBEsol": 2.0, "LDA": 1.8}, "what_explains_them_in_r²SCAN+rVV10": {"by_element": {"Ti": {"mean_bond_A": 1.942, "shortest_bond_A": 1.85, "coordination": 5.9, "largest_shift_A": 0.15, "mean_PBEsol_born_charge_along_a_b_c_e": [6.29, 6.48, 5.6]}, "In": {"mean_bond_A": 2.121, "shortest_bond_A": 2.043, "coordination": 5.8, "largest_shift_A": 0.01, "mean_PBEsol_born_charge_along_a_b_c_e": [3.6, 3.87, 3.94]}, "O": {"largest_shift_A": 0.28, "mean_PBEsol_born_charge_along_a_b_c_e": [-3.05, -3.23, -2.8]}, "F": {"largest_shift_A": 0.41, "mean_PBEsol_born_charge_along_a_b_c_e": [-3.34, -0.82, -1.11]}}, "framework's_bonds": {"ideal": 96, "lost": 1, "new": 0}, "valence_edge": {"over_the_mean_potential_at_the_oxygen_cores_eV": 122.3, "elements'_shares": {"O": 0.96}}, "conduction_edge": {"over_the_mean_potential_at_the_oxygen_cores_eV": 124.86, "elements'_shares": {"Ti": 0.98}}}, "changes": {"from": "anatase TiO₂, stress-free", "1000 over the mean static permittivity": {"r²SCAN+rVV10": -3.7, "PBEsol": -8.0, "LDA": -1.1, "methods_agree_on_the_sign": "yes"}, "the permittivity between fields of ±1 MV/cm along the most polarisable axis": {"r²SCAN+rVV10": 15.1, "PBEsol": 17.8, "LDA": 9.9, "methods_agree_on_the_sign": "yes"}, "the gap, in eV": {"r²SCAN+rVV10": 0.02, "PBEsol": 0.04, "LDA": 0.04, "HSE06": 0.02, "dielectric-dependent hybrid": 0.1, "methods_agree_on_the_sign": "too close to tell"}}, "r²SCAN+rVV10_structure": {"cell_A": [[7.572, 0.0, 0.0], [0.0, 7.573, 0.0], [0.0, 0.0, 9.692]], "fractional_positions": {"Ti": "0.0002 0.0034 0.9997; 0.2500 0.2500 0.5007; 0.9997 0.2500 0.2521; 0.2500 0.0048 0.7543; 0.0002 0.4966 0.9997; 0.2500 0.7500 0.5147; 0.9894 0.7500 0.2373; 0.2500 0.4952 0.7543; 0.4998 0.0034 0.9997; 0.7500 0.2500 0.5038; 0.5003 0.2500 0.2521; 0.7500 0.0012 0.7563; 0.4998 0.4966 0.9997; 0.5106 0.7500 0.2373; 0.7500 0.4988 0.7563", "In": "0.7500 0.7500 0.5002", "O": "0.0015 0.0010 0.2055; 0.2500 0.2500 0.7109; 0.0012 0.2500 0.4562; 0.2500 0.9985 0.9594; 0.2500 0.0026 0.5491; 0.0035 0.2500 0.0443; 0.2500 0.2500 0.2955; 0.0018 0.0031 0.7968; 0.0015 0.4990 0.2055; 0.2500 0.7500 0.7095; 0.0258 0.7500 0.4367; 0.2500 0.5015 0.9594; 0.2500 0.4974 0.5491; 0.9952 0.7500 0.0380; 0.0018 0.4969 0.7968; 0.4985 0.0010 0.2055; 0.7500 0.2500 0.7152; 0.4988 0.2500 0.4562; 0.7500 0.0062 0.9615; 0.7500 0.0109 0.5535; 0.4965 0.2500 0.0443; 0.7500 0.2500 0.2950; 0.4982 0.0031 0.7968; 0.4985 0.4990 0.2055; 0.7500 0.7500 0.7249; 0.4742 0.7500 0.4367; 0.7500 0.4938 0.9615; 0.7500 0.4891 0.5535; 0.5048 0.7500 0.0380; 0.7500 0.7500 0.2753; 0.4982 0.4969 0.7968", "F": "0.2500 0.7500 0.2489"}}, "notes_on_the_results": {"doubts": ["In PBEsol a vibration that carries a dipole is so soft that the static permittivity along b (the most polarisable axis in PBEsol) is uncertain by more than 20%.", "The functionals differ more than twofold on the static permittivity along b (the most polarisable axis in PBEsol).", "In r²SCAN+rVV10 and PBEsol the cell is polar, so its permittivity may be a frozen ferroelectric's, and far from that at room temperature."]}, "run_times": ["a search with the learned potential PET-MAD (48 atoms): 301 s on 16 vCPUs (AMD EPYC).", "a search with the learned potential PET-MAD (48 atoms): 306 s on 32 vCPUs (Intel Xeon).", "PBEsol relaxation in VASP, 3 runs (48 atoms): 357 to 593 s each on 32 vCPUs (AMD EPYC).", "PBEsol forces on displaced atoms in VASP, 4 runs (48 atoms): 2,479 to 2,853 s each on 32 vCPUs (AMD EPYC, Intel Xeon).", "r²SCAN+rVV10 relaxation in VASP (48 atoms): 1,829 s on 32 vCPUs (AMD EPYC).", "PBEsol permittivity and Born charges by perturbation theory in VASP, 2 runs (48 atoms): 2,230 to 2,575 s each on 32 vCPUs (AMD EPYC).", "r²SCAN+rVV10 forces on displaced atoms in VASP, 2 runs (48 atoms): 2,280 to 2,780 s each on 32 vCPUs (AMD EPYC, Intel Xeon).", "r²SCAN+rVV10 relaxation under constant forces in VASP, 2 runs (48 atoms): 1,288 to 1,630 s each on 32 vCPUs (AMD EPYC).", "r²SCAN+rVV10 levels on a fine mesh in VASP (48 atoms): 1,220 s on 32 vCPUs (AMD EPYC).", "PBEsol relaxation under constant forces in VASP (48 atoms): 648 s on 32 vCPUs (Intel Xeon).", "PBEsol levels on a fine mesh in VASP, 2 runs (48 atoms): 886 to 1,092 s each on 32 vCPUs (AMD EPYC, Intel Xeon).", "LDA relaxation in VASP (48 atoms): 484 s on 32 vCPUs (AMD EPYC).", "LDA forces on displaced atoms in VASP, 2 runs (48 atoms): 240 to 1,763 s each on 32 vCPUs (AMD EPYC).", "LDA permittivity and Born charges by perturbation theory in VASP (48 atoms): 4,750 s on 32 vCPUs (AMD EPYC).", "LDA relaxation under constant forces in VASP (48 atoms): 501 s on 32 vCPUs (AMD EPYC).", "LDA levels on a fine mesh in VASP (48 atoms): 1,208 s on 32 vCPUs (AMD EPYC).", "HSE06 single point in VASP (48 atoms): 1,298 s on 32 vCPUs (Intel Xeon).", "dielectric-dependent hybrid single point in VASP (48 atoms): 1,246 s on 32 vCPUs (Intel Xeon)."]}